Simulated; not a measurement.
{"material": "amorphous SiO₂/largely crystalline HfO₂ with an oxide layer of Ca", "family": "dipole layers between amorphous silica and largely crystalline hafnia", "design": {"dopant": "Ca", "codopant": null, "share": 50}, "added_cations_1e14_per_cm2": {"Ca": 7.26}, "method": "Learned potentials made this structure. NEP89 quenched the two films, and PET-MAD relaxed them, and then, with every mass set to 25 u, melted the middle of the stack at 5000 K, held it at 3200 K for 4.5 ps, cooled it to 1400 K in 9 ps and then to 100 K, and relaxed it. r²SCAN at 500 eV (PAW, Γ point, dipole correction) then relaxed it for up to 12 steps, towards 0.12 eV/Å. Atoms tagged 0 stayed where the potentials put them, and those tagged 2 moved as one body. The undoped stacks' and crystalline oxides' values were calculated beforehand in the DFT code, with the same PAW files. A threshold shift is the vacuum step of a blank, which is the same stack with a layer of HfO₂, less this stack's.", "check_against_measurements": "This method missed its check: for six elements, differences between mean shifts were 0.32 V off, where 0.25 was allowed and predicting no change gives 0.44. That supports a large change's direction, and not its size. The other quantities are unchecked. No measured shift was compared for Ca.", "limits": "There is no silicon channel, gate metal or fixed charge, and the layer was put at the interface by hand. The potentials have no explicit long-range electrostatics. PET-MAD's energies favour large dipoles more than r²SCAN's do, so it probably exaggerates differences between layers. The slab's free faces can set its gap. The melt's height is fixed by an assumed volume for each oxide, which the added thickness mostly repeats.", "note": "This is one small glass. Its step scatters from glass to glass by 0.6 to 1.2 V, depending on the layer, so only the mean of many is a prediction. A state's shares are as the DFT code divides it among the atoms, and another division would give other shares.", "zero_of_the_shifts": "The blank only adds HfO₂ to HfO₂, which should shift nothing, yet its vacuum step lies 0.26 ± 0.05 V from that of the stack with no layer, for an unknown cause. So the zero of these shifts is unsure by about that much, and those from the blank were mostly more negative than the measured ones.", "threshold_shift_of_all_cells_V": {"mean": -0.842, "standard_error": 0.079, "cells": 128, "mean_from_the_stack_with_no_layer": -0.578}, "r2SCAN": {"vacuum_step_hafnia_less_silica_eV": -1.54, "slab_gap_eV": 3.321, "highest_filled_state_shares": {"O": 0.95, "Si": 0.02, "Hf": 0.0, "Ca": 0.02}, "lowest_empty_state_shares": {"O": 0.38, "Si": 0.0, "Hf": 0.62, "Ca": 0.0}, "threshold_shift_V": 0.806, "largest_force_left_eV_per_angstrom": 0.082, "dopants": {"Ca": {"effective_coordination_number": 4.67, "oxygen_bond_angstrom": 2.353, "share_of_its_oxygens_on_Si": 0.61, "share_of_its_oxygens_on_Hf": 0.57}}, "Si_O_Si_bridges": 39, "oxygens_on_one_Si": 18, "O_O_bonds": 0}, "structure_from_the_learned_potentials": {"cell_angstrom": [10.5, 10.5, 29.0], "elements": "O O Si O O O O O O O Si O O O Si Si O O Si Si O O Si Si O O Si O Si Si O Si Si Si Si Si O Si Si O Si O Si O O O O O Si O O O O O O Si O O O O O O O Si O O Si O O O O O O Hf Hf Hf O O O Hf O O O O O Hf O O O Hf Hf Hf O O O Hf O O O O O Hf O O O O O O O Hf O O O O Hf O Hf O O Hf Hf O O O Hf O O O O O Hf O Hf Hf Hf Hf O Hf O O O Hf O Hf O O Ca Ca Ca O O Ca Ca Ca O O O O Ca Ca", "tags": "1010001011010010111101101000001110001111111110101111000010000010000101112211222121112211111212222121121221212212111112122111222222211112111222211111111111111111", "positions_angstrom": [[9.092, 10.495, 11.863], [10.096, 2.97, 6.272], [5.424, 9.976, 15.082], [10.276, 7.886, 8.395], [8.275, 9.634, 7.752], [0.673, 5.413, 7.514], [10.154, 2.034, 10.756], [6.567, 9.819, 5.607], [1.219, 6.514, 10.017], [4.199, 8.936, 14.996], [7.968, 6.648, 6.621], [8.502, 8.503, 10.282], [10.433, 0.871, 7.816], [6.603, 4.826, 8.613], [7.609, 7.598, 11.358], [10.237, 1.318, 6.262], [4.366, 3.856, 13.381], [5.31, 0.554, 16.324], [7.435, 9.189, 17.073], [1.524, 5.09, 10.696], [8.426, 7.992, 5.765], [3.167, 2.608, 11.48], [5.835, 4.374, 12.777], [3.906, 7.888, 8.171], [3.642, 8.698, 12.14], [9.047, 0.356, 5.637], [1.273, 0.52, 8.648], [5.052, 3.951, 6.791], [8.095, 9.594, 6.139], [8.754, 8.41, 8.704], [5.643, 4.458, 11.127], [4.757, 9.045, 11.029], [3.087, 2.775, 9.83], [2.573, 0.771, 6.108], [4.541, 2.48, 7.242], [5.128, 10.182, 6.272], [5.102, 0.11, 11.058], [2.891, 3.666, 12.76], [10.488, 0.54, 11.289], [1.105, 0.192, 12.382], [6.94, 4.764, 10.197], [6.102, 8.156, 11.371], [3.736, 5.396, 16.306], [2.479, 4.276, 9.658], [2.355, 5.108, 12.112], [2.347, 10.496, 7.543], [0.571, 3.865, 16.174], [4.578, 6.407, 8.022], [9.583, 3.424, 10.269], [7.989, 3.547, 10.564], [7.644, 6.1, 10.729], [0.051, 4.497, 11.014], [7.896, 7.128, 8.19], [5.435, 1.147, 6.954], [3.135, 2.264, 6.446], [9.962, 4.317, 7.234], [9.129, 0.51, 20.025], [4.354, 2.448, 8.849], [2.32, 7.533, 7.932], [6.473, 6.124, 6.264], [8.878, 5.3, 6.511], [1.109, 0.936, 5.427], [4.152, 8.49, 9.618], [0.96, 6.769, 8.408], [9.624, 3.639, 8.681], [4.681, 8.892, 7.157], [5.628, 5.337, 7.414], [1.937, 1.808, 9.318], [3.78, 10.468, 5.348], [5.73, 0.428, 13.829], [1.918, 3.175, 13.905], [0.626, 10.216, 9.915], [5.74, 5.666, 21.641], [6.995, 2.164, 23.223], [0.665, 5.912, 15.145], [4.679, 0.394, 18.207], [8.463, 5.668, 21.828], [5.741, 2.165, 21.641], [5.703, 0.416, 23.598], [4.755, 7.45, 18.137], [5.701, 7.421, 23.597], [3.872, 7.383, 19.972], [6.063, 9.078, 18.057], [9.201, 2.462, 18.228], [0.448, 3.917, 23.589], [9.579, 7.417, 22.116], [9.068, 5.454, 18.286], [3.281, 5.776, 17.89], [3.271, 1.909, 17.93], [2.129, 2.44, 15.882], [10.145, 0.592, 18.132], [6.997, 9.163, 23.223], [6.087, 6.116, 18.78], [3.215, 2.168, 21.837], [5.743, 9.162, 21.639], [9.578, 3.917, 22.115], [0.449, 0.416, 23.59], [1.382, 3.92, 19.442], [8.465, 9.166, 21.829], [8.36, 7.875, 17.196], [1.287, 0.629, 19.498], [4.327, 7.42, 22.127], [9.18, 5.481, 15.308], [8.145, 7.415, 23.646], [2.89, 3.917, 23.649], [1.313, 7.26, 19.56], [5.702, 3.919, 23.598], [3.907, 3.926, 20.036], [8.142, 3.917, 23.641], [1.74, 9.166, 23.222], [2.915, 0.921, 14.988], [0.448, 7.417, 23.59], [6.093, 1.656, 18.82], [0.802, 1.065, 16.6], [7.844, 1.984, 19.653], [9.037, 7.352, 20.044], [2.454, 2.275, 19.745], [0.491, 5.661, 21.633], [8.354, 7.642, 12.767], [1.741, 5.664, 23.221], [6.996, 5.667, 23.222], [4.992, 6.446, 16.301], [8.327, 10.476, 17.392], [3.763, 0.353, 20.056], [9.578, 0.418, 22.117], [3.213, 9.169, 21.837], [2.889, 0.417, 23.652], [3.214, 5.668, 21.835], [0.488, 2.165, 21.635], [8.144, 0.415, 23.644], [4.329, 0.418, 22.128], [0.466, 9.199, 18.187], [9.074, 4.089, 16.823], [2.091, 9.212, 19.643], [10.073, 7.386, 18.253], [4.329, 3.919, 22.126], [2.747, 5.768, 15.115], [7.732, 5.837, 19.772], [7.17, 3.643, 16.61], [0.49, 9.162, 21.635], [8.461, 2.166, 21.829], [1.742, 2.166, 23.221], [2.887, 7.417, 23.65], [2.427, 5.565, 19.754], [6.802, 3.166, 13.185], [3.326, 9.159, 17.989], [5.798, 2.524, 15.11], [7.009, 1.019, 12.035], [2.028, 9.484, 15.782], [6.801, 9.092, 15.539], [0.894, 7.619, 14.177], [3.325, 0.39, 12.762], [3.955, 7.101, 13.605], [5.427, 3.842, 18.22], [5.972, 5.833, 13.434], [0.777, 6.762, 16.849], [7.713, 3.905, 20.09], [4.002, 3.793, 16.281], [7.477, 6.843, 14.737], [10.41, 8.559, 12.437]]}, "structure_after_r2SCAN": {"cell_angstrom": [10.5, 10.5, 29.0], "elements": "O O Si O O O O O O O Si O O O Si Si O O Si Si O O Si Si O O Si O Si Si O Si Si Si Si Si O Si Si O Si O Si O O O O O Si O O O O O O Si O O O O O O O Si O O Si O O O O O O Hf Hf Hf O O O Hf O O O O O Hf O O O Hf Hf Hf O O O Hf O O O O O Hf O O O O O O O Hf O O O O Hf O Hf O O Hf Hf O O O Hf O O O O O Hf O Hf Hf Hf Hf O Hf O O O Hf O Hf O O Ca Ca Ca O O Ca Ca Ca O O O O Ca Ca", "tags": "1010001011010010111101101000001110001111111110101111000010000010000101112211222121112211111212222121121221212212111112122111222222211112111222211111111111111111", "positions_angstrom": [[9.218, 10.376, 11.937], [10.096, 2.97, 6.272], [5.73, 9.788, 15.024], [10.276, 7.886, 8.395], [8.275, 9.634, 7.752], [0.673, 5.413, 7.514], [10.081, 1.925, 10.727], [6.567, 9.819, 5.607], [1.197, 6.477, 10.011], [4.5, 8.758, 14.966], [7.968, 6.648, 6.621], [8.402, 8.552, 10.257], [10.433, 0.871, 7.816], [6.603, 4.826, 8.613], [7.671, 7.55, 11.359], [10.237, 1.318, 6.262], [4.45, 3.877, 13.323], [5.582, 0.351, 16.273], [7.755, 8.962, 16.999], [1.545, 5.064, 10.682], [8.426, 7.992, 5.765], [3.207, 2.608, 11.46], [5.951, 4.262, 12.731], [3.906, 7.888, 8.171], [3.698, 8.658, 12.166], [9.047, 0.356, 5.637], [1.273, 0.52, 8.648], [5.052, 3.951, 6.791], [8.095, 9.594, 6.139], [8.754, 8.41, 8.704], [5.703, 4.467, 11.107], [4.82, 8.95, 11.043], [3.091, 2.779, 9.814], [2.573, 0.771, 6.108], [4.541, 2.48, 7.242], [5.128, 10.182, 6.272], [5.219, -0.0, 11.031], [2.967, 3.672, 12.742], [10.561, 0.468, 11.29], [1.22, 0.204, 12.364], [6.997, 4.758, 10.175], [6.108, 7.992, 11.473], [4.018, 5.26, 16.228], [2.513, 4.284, 9.633], [2.382, 5.097, 12.097], [2.347, 10.496, 7.543], [0.794, 3.59, 16.184], [4.578, 6.407, 8.022], [9.601, 3.359, 10.258], [8.015, 3.522, 10.553], [7.757, 6.072, 10.688], [0.116, 4.381, 11.014], [7.896, 7.128, 8.19], [5.435, 1.147, 6.954], [3.135, 2.264, 6.446], [9.962, 4.317, 7.234], [9.44, 0.267, 19.962], [4.354, 2.448, 8.849], [2.32, 7.533, 7.932], [6.473, 6.124, 6.264], [8.878, 5.3, 6.511], [1.109, 0.936, 5.427], [4.192, 8.43, 9.635], [0.96, 6.769, 8.408], [9.624, 3.639, 8.681], [4.681, 8.892, 7.157], [5.628, 5.337, 7.414], [1.921, 1.821, 9.324], [3.78, 10.468, 5.348], [6.023, 0.24, 13.776], [2.031, 3.208, 13.932], [0.674, 10.181, 9.906], [6.011, 5.422, 21.587], [7.266, 1.92, 23.168], [0.921, 5.69, 15.139], [5.017, 0.165, 18.17], [8.734, 5.424, 21.774], [6.012, 1.92, 21.586], [5.974, 0.171, 23.543], [5.078, 7.224, 18.093], [5.972, 7.177, 23.543], [4.143, 7.172, 19.918], [6.398, 8.857, 17.998], [9.51, 2.203, 18.146], [0.719, 3.672, 23.535], [9.85, 7.172, 22.061], [9.263, 5.226, 18.211], [3.59, 5.589, 17.832], [3.622, 1.706, 17.88], [2.389, 2.299, 15.858], [10.475, 0.334, 18.075], [7.268, 8.919, 23.168], [6.357, 5.862, 18.753], [3.486, 1.923, 21.782], [6.014, 8.917, 21.585], [9.849, 3.672, 22.06], [0.72, 0.172, 23.536], [1.692, 3.673, 19.374], [8.736, 8.921, 21.774], [8.668, 7.636, 17.088], [1.608, 0.371, 19.437], [4.598, 7.175, 22.073], [9.444, 5.217, 15.228], [8.416, 7.17, 23.591], [3.161, 3.672, 23.595], [1.585, 7.025, 19.538], [5.973, 3.674, 23.543], [4.196, 3.691, 19.983], [8.413, 3.672, 23.587], [2.011, 8.921, 23.168], [3.203, 0.87, 14.849], [0.719, 7.172, 23.536], [6.413, 1.438, 18.774], [1.173, 0.825, 16.58], [8.18, 1.754, 19.577], [9.304, 7.101, 19.985], [2.77, 2.03, 19.687], [0.762, 5.416, 21.579], [8.469, 7.579, 12.742], [2.012, 5.42, 23.167], [7.268, 5.422, 23.168], [5.319, 6.249, 16.256], [8.664, 10.234, 17.315], [4.086, 0.123, 20.005], [9.849, 0.173, 22.062], [3.484, 8.925, 21.782], [3.16, 0.173, 23.598], [3.484, 5.424, 21.781], [0.759, 1.92, 21.58], [8.415, 0.171, 23.59], [4.6, 0.173, 22.074], [0.798, 8.928, 18.066], [9.312, 3.849, 16.764], [2.407, 8.94, 19.575], [10.349, 7.134, 18.208], [4.6, 3.675, 22.071], [3.026, 5.734, 15.072], [8.008, 5.578, 19.734], [7.406, 3.369, 16.556], [0.761, 8.917, 21.58], [8.732, 1.921, 21.774], [2.013, 1.922, 23.167], [3.158, 7.172, 23.596], [2.71, 5.33, 19.68], [6.836, 2.977, 13.074], [3.653, 8.936, 17.935], [5.984, 2.31, 15.038], [7.148, 0.893, 11.934], [2.363, 9.362, 15.756], [7.108, 8.908, 15.475], [0.957, 7.54, 14.433], [3.452, 0.377, 12.659], [4.305, 7.013, 13.511], [5.658, 3.594, 18.12], [6.242, 5.67, 13.437], [1.029, 6.245, 16.962], [8.146, 3.657, 20.092], [4.219, 3.646, 16.189], [7.766, 6.629, 14.732], [10.479, 8.607, 12.756]]}, "run_times": ["melt and quench of 2 cells with the learned potential PET-MAD, 64 runs (160 atoms): 2,224 to 5,007 s each on 4 vCPUs (AMD EPYC, Intel Xeon).", "r²SCAN relaxation, 128 runs (160 atoms): 94 to 841 s each on 16 vCPUs (AMD EPYC, Intel Xeon).", "HSE06 single point, 4 runs (160 atoms): 440 to 697 s each on 16 vCPUs (AMD EPYC, Intel Xeon)."]}